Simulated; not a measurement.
{"formula": "KAc2(IO6)(O2)", "space_group": "P2/m", "property": "Bader charges", "method": {"name": "r²SCAN, with Bader's analysis of the density", "program": "our DFT code", "known_error": "In our tests on over 100 crystals, our DFT code's and VASP's mean charges of an element differed by 0.01 e in the median, and by about 0.3 e at most, in perchlorates, where our DFT code's match a calculation with all the electrons."}, "notes": ["Sites are numbered by element in the order of the structure's list, and are given only where an element's atoms differ by 0.05 e or more.", "A Bader charge is not an oxidation state: in a salt it's usually smaller, and in an alloy it also counts how the atoms share the space.", "Our own script averages the atoms' charges, and gives any maximum of the density on a bond between two like atoms of a non-metal or metalloid to those atoms.", "The values leave out spin–orbit coupling.", "The remaining notes are on the crystal's structure and ground state.", "The gap in r²SCAN is typically 20 to 30% too narrow, by our tests."], "structure": {"cell": {"a": 4.523, "b": 5.438, "c": 7.564, "beta": 105.12}, "sites": [["K", "1a", 0, 0, 0], ["Ac", "2n", 0.3819, 0.5, 0.7149], ["I", "1c", 0, 0, 0.5], ["O", "2m", 0.3181, 0, 0.7176], ["O", "2n", 0.162, 0.5, 0.998], ["O", "4o", 0.1803, 0.2575, 0.3967]], "relaxed_in": "r²SCAN", "starting_structure": "a calculated one from the Alexandria database"}, "values": {"mean_charges_e": {"K": 0.87, "Ac": 2.34, "I": 3.59, "O": -1.14}, "charges_of_unlike_sites_e": {"O1": -1.26, "O2": -0.79, "O3": -1.26}, "mean_basin_volumes_Å3": {"K": 19.4, "Ac": 20.7, "I": 8.4, "O": 13.8}}, "ground_state": {"method": "r²SCAN", "program": "our DFT code", "energy_above_hull_meV_per_atom": 34, "magnetic_order": "none"}, "run_times": {"this_property": ["Our DFT code, r²SCAN single point with Bader charges (12 atoms, 216 k-points): 64 s on 4 vCPUs (Intel Xeon)."]}}